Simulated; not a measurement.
{"formula": "CsLuFeSe3", "space_group": "P2_1/m", "property": "magnetic ground state among collinear orders", "method": {"name": "r²SCAN+rVV10", "program": "dft", "known_error": "On insulators without a U in our tests, it told rightly whether a magnet has a net moment or is an antiferromagnet in 124 of 135, missed measured ordered moments by 0.4 μB on average, and gave an order to 9 of 22 that really have none. Its competing phases and elements may have used any of our builds. Put on one zero, their energies agreed within 0.13 meV per atom in nine of ten, but about one magnetic run in fifty ended in another state."}, "notes": ["The moments are spins alone, and a site's is that within a sphere whose radius is about 0.4 of its atom's shortest bond.", "A label such as Se1 counts that element's sites, in the structure's order.", "r²SCAN's large moments can open a gap in a chalcogenide or pnictide of Fe, Co or Ni that is really a metal, as FeSe is, though a real gap may also be over twice as wide.", "r²SCAN puts the magnetic metals Cr, Fe and Co too low in energy beside many of their compounds, so this crystal's energy above the hull may be too high."], "caution": "Some of these results are doubtful; see the notes after them.", "structure": {"cell": {"a": 9.677, "b": 4.02, "c": 9.96, "beta": 112.84}, "sites": [["Cs", "2e", 0.2148, 0.25, 0.2393], ["Lu", "2e", 0.6648, 0.25, 0.1422], ["Fe", "2e", 0.0706, 0.25, 0.589], ["Se", "2e", 0.1259, 0.25, 0.8478], ["Se", "2e", 0.5268, 0.25, 0.8434], ["Se", "2e", 0.7955, 0.25, 0.4569]], "relaxed_in": "r²SCAN+rVV10", "starting_structure": "a calculated one from the Open Quantum Materials Database"}, "values": {"magnetic_order": "antiferromagnetic", "kind_of_order_is_decided_in_this_method": true, "net_moment_μB_per_formula_unit": 0.0, "site_moments_μB": {"Fe": [3.35, -3.35], "Se1": [0.07, -0.07], "Se3": [0.14, -0.14]}, "list_of_orders": [{"order": "the ground state's order (spins opposed in none of the Fe–Fe pairs at 2.68 Å, all at 9.03 Å and all at 9.34 Å)", "energy_meV_per_magnetic_atom": -4.8}, {"order": "spins opposed in none of the Fe–Fe pairs at 2.68 Å, none at 9.03 Å and all at 9.34 Å", "energy_meV_per_magnetic_atom": -4.0}, {"order": "spins opposed in none of the Fe–Fe pairs at 2.68 Å, all at 9.03 Å and none at 9.34 Å", "energy_meV_per_magnetic_atom": -0.9}, {"order": "parallel spins", "energy_meV_per_magnetic_atom": 0}, {"order": "spins opposed in all of the Fe–Fe pairs at 2.68 Å, all at 9.03 Å and all at 9.34 Å", "energy_meV_per_magnetic_atom": 191}]}, "ground_state": {"method": "r²SCAN+rVV10", "program": "dft", "energy_above_hull_meV_per_atom": 30}, "notes_on_the_results": {"notes": ["By their coarse meshes of k-points, the list's energies can be several meV off.", "Spins are parallel out to 8.04 Å, and opposed in all of the Fe–Fe pairs at 9.03 Å and in all at 9.34 Å. The spins form (001) layers 1.6 to 7.5 Å apart, two up and two down.", "This is the lowest state found from ten collinear starts. The list's distances and energies, per Fe, are from rougher runs with fewer k-points, on the structure relaxed from parallel spins. With the full k-points, and relaxed only where that promised a gain, this state lies 4.8 meV per Fe below parallel spins. Relaxing this order promised next to no gain, so its structure is the one to which the parallel start relaxed. The list leaves out further states, from +43 up."]}}